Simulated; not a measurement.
{"formula": "Sr4Bi2O", "space_group": "P2_1/m", "property": "large polarons", "method": {"name": "r²SCAN+rVV10, by Fröhlich's model and Feynman's solution of it, from the band masses, the Born charges and the vibrations at Γ, with the response to a field in r²SCAN", "program": "dft", "known_error": "In our tests on six simple semiconductors and halides, the electrons' coupling lay within 20% of the value that follows from measurements in five (listed by Devreese, arXiv:cond-mat/0004497) and was half of it in CuCl (whose measured phonon we took from memory), and holes, edges of d or f bands and compounds of Pb, Bi or Po weren't tested."}, "notes": ["Spin–orbit coupling is left out. Where an edge is made of the levels of Bi, other than s levels, it can change that carrier's mass severalfold, and the other values change with the mass.", "Masses are in electron masses, at the polar phonons' energy from each band edge, and α is the Fröhlich coupling. The model leaves out short-range forces, which can trap a carrier whatever its α.", "The remaining notes are on the crystal's structure and ground state.", "The ground state's two gaps alone don't show whether spin–orbit coupling has inverted the bands.", "Without spin–orbit coupling, the gap in r²SCAN+rVV10 of a compound of Pb, Bi or Po can be far wider than the real one, as it is in PbTe and Bi₂Te₃.", "With spin–orbit coupling a gap in r²SCAN+rVV10 is usually too narrow, unless the bands are inverted, so it needn't be nearer the real one than the gap without."], "caution": "Some of these results are doubtful; see the notes after them.", "structure": {"cell": {"a": 7, "b": 7.338, "c": 9.875, "beta": 110.8}, "sites": [["Sr", "2e", 0.0744, 0.25, 0.3461], ["Sr", "2e", 0.1292, 0.25, 0.953], ["Sr", "4f", 0.4925, 0.5085, 0.7327], ["Bi", "2e", 0.6936, 0.25, 0.0342], ["Bi", "2e", 0.8046, 0.25, 0.5829], ["O", "2e", 0.2852, 0.25, 0.2097]], "relaxed_in": "r²SCAN+rVV10", "starting_structure": "a calculated one from the Alexandria database"}, "values": {"electron_frohlich_coupling": 0.573, "electron_polaron_binding_meV": 9.3, "electron_polaron_mass_m_e": 0.12, "hole_frohlich_coupling": 1.17, "hole_polaron_binding_meV": 19, "hole_polaron_mass_m_e": 0.39, "mean_longitudinal_polar_phonon_meV": 16}, "ground_state": {"method": "r²SCAN+rVV10", "program": "dft", "energy_above_hull_meV_per_atom": 85, "magnetic_order": "none"}, "notes_on_the_results": {"notes": ["ε∞ is 8.96 and ε₀ is 18.7, and 1/ε∞ − 1/ε₀, as a mean over directions, is 0.0572. The longitudinal polar modes that screen most lie between 7 and 49 meV. One mean stands for them only roughly.", "Electrons, at Γ: the conductivity mass is 0.11, and α uses ⟨√m⟩² = 0.11. Summed over the polar modes, α is 0.57, and with a mean phonon of 16 meV the length √(ħ/2mω) is 46.7 Å. The polaron is bound by 9.3 meV, and its mass is 0.12.", "Holes, at Γ: the conductivity mass is 0.28, and α uses ⟨√m⟩² = 0.41. Summed over the polar modes, α is 1.17, and with a mean phonon of 16 meV the length √(ħ/2mω) is 24.3 Å. The polaron is bound by 18.6 meV, and its mass is 0.39. With the band's anisotropy, the coupling adds to the polaron's mass, to first order, as α = 1.84 would in a round band. By direction and band, the masses run from about 0.082 to 1.6 or more, so one mass stands for them only roughly.", "Each band within 0.12 eV of an edge is calculated out to 0.4 Å⁻¹ from it, and interpolated smoothly between the calculated directions. The conductivity mass is from the carriers' mean squared speed in those bands, by Boltzmann's weights. Their kT is set to two fifths of the phonons' energy, so that a parabolic band's current would be carried at that energy.", "For the coupling and the range of masses, a band is taken as a parabola in each direction, which understates α and the polaron's mass where it flattens further out. Where it doesn't reach the phonons' energy, the parabola is fitted where it comes nearest to that, and is rough. In the coupling, a split-off band counts by its Boltzmann factor at 300 K, or is left out if it's over 0.04 eV away and flat in some direction. A polaron's mass is the conductivity mass times the factor that Feynman's whole solution gives for the ellipsoid that best fits its band.", "With so narrow a calculated gap, ε∞ and a light band's mass can be far off, and the polarons' values with them.", "Spin–orbit coupling more than halves the gap in r²SCAN+rVV10, so these values, which leave it out, may be far off.", "The remaining notes are on the crystal's structure and ground state.", "The crystal lies 85 meV per atom above another structure of this formula, one from the Materials Project in space group I4mm."]}, "run_times": {"this_property": ["r²SCAN+rVV10 finite-difference Γ-point phonons with their ground state (14 atoms, 90 k-points): 9.3 min on 16 vCPUs (Intel Xeon).", "r²SCAN DFPT permittivity and Born charges with their ground state (14 atoms, 90 k-points, further k-points of its own for the field's response): 4.8 min on 16 vCPUs (Intel Xeon).", "r²SCAN+rVV10 single point with band energies (14 atoms, 60 k-points, bands at 105 k-points): 22 s on 16 vCPUs (Intel Xeon).", "Together these used 3.8 vCPU-hours."]}}